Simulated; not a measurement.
{"formula": "La6RuAg5", "space_group": "Cmmm", "property": "Bader charges", "method": {"name": "r²SCAN, with Bader's analysis of the density", "program": "our DFT code", "known_error": "In our tests on over 100 crystals, our DFT code's and VASP's mean charges of an element differed by 0.01 e in the median, and by about 0.3 e at most, in perchlorates, where our DFT code's match a calculation with all the electrons."}, "notes": ["Sites are numbered by element in the order of the structure's list, and are given only where an element's atoms differ by 0.05 e or more.", "A Bader charge is not an oxidation state: in a salt it's usually smaller, and in an alloy it also counts how the atoms share the space.", "Our own script averages the atoms' charges, and gives any maximum of the density on a bond between two like atoms of a non-metal or metalloid to those atoms.", "Electrons between the atoms, as in an electride, count as an atom's unless the density has a maximum there."], "structure": {"cell": {"a": 5.29, "b": 15.972, "c": 7.583}, "sites": [["La", "4k", 0, 0, 0.2288], ["La", "8n", 0, 0.3462, 0.24], ["Ru", "2b", 0.5, 0, 0], ["Ag", "2c", 0.5, 0, 0.5], ["Ag", "4i", 0, 0.1836, 0], ["Ag", "4j", 0, 0.1711, 0.5]], "relaxed_in": "r²SCAN", "starting_structure": "a calculated one from the Alexandria database"}, "values": {"mean_charges_e": {"La": 1.27, "Ru": -1.83, "Ag": -1.15}, "charges_of_unlike_sites_e": {"La1": 1.23, "La2": 1.29}, "mean_basin_volumes_Å3": {"La": 24.1, "Ru": 29.6, "Ag": 29.2}}, "ground_state": {"method": "r²SCAN", "program": "our DFT code", "energy_above_hull_meV_per_atom": 34, "magnetic_order": "none"}, "run_times": {"this_property": ["Our DFT code, r²SCAN single point with Bader charges (12 atoms, 320 k-points): 22 s on 16 vCPUs (AMD EPYC)."]}}